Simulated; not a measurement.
{"material": "amorphous Ge₀.₉Tb₀.₁O₁.₉₅ on GaN", "family": "amorphous insulators on GaN and silicon carbide", "design": {"channel": "GaN", "host": "Ge", "guest": "Tb", "share": 0.1, "nitrogen": 0}, "what": "one periodic stack of amorphous Ge₀.₉Tb₀.₁O₁.₉₅ and GaN(0001), with two interfaces", "formula": "Ga120Tb4Ge36H18N120O87", "method": "Quenched from the melt with the learned potential PET-MAD, and partly relaxed in r²SCAN (our DFT code) with the channel's inner planes held. The barriers use this stack's line-up, HSE06 edges for the channel, and dielectric-dependent PBE0 edges for the vibrating glass. The channel is two mirrored halves, whose backs are capped with hydrogen and face each other across a gap.", "check_against_measurements": {"summary": "Barriers for holes were compared with 18 photoemission values from three groups, mostly of simple oxides on GaN. A change of insulator within one group's values was 0.63 eV off, against 1.03 eV for predicting no change, but among the metal oxides alone it was hardly better than predicting no change. Barriers for electrons failed the same check (1.6 eV off, no better than no change), and oxynitrides, the interface's own dipole and the other properties are unchecked.", "properties": {"barrier for holes": {"bar": "missed, with an error in a change of 0.63 eV, where 0.5 was allowed and predicting no change gives 1.03", "least_change_taken_as_resolved": "0.65 eV"}}, "failed": {"barrier for electrons": "an error in a change of 1.63 eV, against a bar of 0.50 and 1.60 for predicting no change"}}, "known_limit": "Against 12 measured cases on GaN and SiC, ten of this method's conduction edges were within about 0.8 eV, as often high as low. MgO's was about 3 eV too low, and that of an oxide of Al and Ti 1.5 eV too high. So a change in the barrier for electrons between insulators was no better than predicting none. Where our DFT code holds a lanthanide's 4f shell in the core, it uses pslibrary's PAW files with an added f projector. That projector was set by agreement with VASP, so a repeat in VASP isn't wholly independent.", "caveats": ["The learned potential treated Tb as Y. DFT has Tb with its 4f shell in the core, so the edges leave out any 4f levels.", "By our own rule, a cell is partly crystallised if its cations' strongest Bragg peak is over half a perfect crystal's. Glassy ones have 0.15 to 0.4 of it, and some lie between.", "The hybrid's gaps of these glasses can miss those of real films by about 2 eV either way. Silica's is 9.9 eV against a measured 8.9 (Afanas'ev and Stesmans, 2000), and MgO's barriers on GaN are 2.3 eV for holes and 0.1 for electrons, against a measured 1.2 and 2.8 (Supardan and colleagues, 2019)."], "quench_ps": 13.8, "partly_crystallised": false, "strongest_bragg_peak_of_the_cations": 0.173, "barriers_ev": {"electrons": 1.607, "holes": 1.711}, "r2scan_gap_at_one_k_point_ev": 2.145, "largest_force_left_ev_angstrom": 0.112, "structure_from_learned_potential": {"lattice_angstrom": [[9.567, 5.524, 0.0], [-9.567, 5.524, 0.0], [0.0, 0.0, 48.854]], "sites_fractional": [["Ga", 0.0064, 0.5032, 0.5761], ["Ga", 0.1655, 0.8362, 0.5721], ["Ga", 0.0091, 0.005, 0.5761], ["Ga", 0.1717, 0.3385, 0.5718], ["Ga", 0.3391, 0.6779, 0.5772], ["Ga", 0.3385, 0.1774, 0.5717], ["Ga", 0.4987, 0.5056, 0.5696], ["Ga", 0.6692, 0.8386, 0.5713], ["Ga", 0.5063, 0.0033, 0.5715], ["Ga", 0.665, 0.3272, 0.5774], ["Ga", 0.8237, 0.6661, 0.5776], ["Ga", 0.8389, 0.1718, 0.5754], ["N", 0.1698, 0.6697, 0.562], ["N", 0.3373, 0.0067, 0.5611], ["N", 0.1693, 0.1715, 0.5597], ["N", 0.3316, 0.5093, 0.56], ["N", 0.5001, 0.8343, 0.5596], ["N", 0.508, 0.3409, 0.5605], ["N", 0.6677, 0.6704, 0.5596], ["N", 0.8413, 0.0058, 0.5623], ["N", 0.6744, 0.1714, 0.5604], ["N", 0.8342, 0.5007, 0.5651], ["N", 0.9929, 0.8309, 0.5618], ["N", 0.0036, 0.3381, 0.561], ["Ga", 0.1673, 0.666, 0.5217], ["Ga", 0.3339, 0.0006, 0.5209], ["Ga", 0.1661, 0.1666, 0.5205], ["Ga", 0.3323, 0.5019, 0.5205], ["Ga", 0.4989, 0.8321, 0.5205], ["Ga", 0.502, 0.3339, 0.5207], ["Ga", 0.6682, 0.6676, 0.5204], ["Ga", 0.8355, 0.0019, 0.5218], ["Ga", 0.6686, 0.1682, 0.5211], ["Ga", 0.8333, 0.5001, 0.5231], ["Ga", 0.9974, 0.8326, 0.5218], ["Ga", 0.9998, 0.334, 0.5213], ["N", 0.0, 0.5, 0.508], ["N", 0.1667, 0.8333, 0.508], ["N", 0.0, 0.0, 0.508], ["N", 0.1667, 0.3333, 0.508], ["N", 0.3333, 0.6667, 0.508], ["N", 0.3333, 0.1667, 0.508], ["N", 0.5, 0.5, 0.508], ["N", 0.6667, 0.8333, 0.508], ["N", 0.5, 0.0, 0.508], ["N", 0.6667, 0.3333, 0.508], ["N", 0.8333, 0.6667, 0.508], ["N", 0.8333, 0.1667, 0.508], ["Ga", 0.0, 0.5, 0.468], ["Ga", 0.1667, 0.8333, 0.468], ["Ga", 0.0, 0.0, 0.468], ["Ga", 0.1667, 0.3333, 0.468], ["Ga", 0.3333, 0.6667, 0.468], ["Ga", 0.3333, 0.1667, 0.468], ["Ga", 0.5, 0.5, 0.468], ["Ga", 0.6667, 0.8333, 0.468], ["Ga", 0.5, 0.0, 0.468], ["Ga", 0.6667, 0.3333, 0.468], ["Ga", 0.8333, 0.6667, 0.468], ["Ga", 0.8333, 0.1667, 0.468], ["N", 0.1667, 0.6667, 0.4549], ["N", 0.3333, 1.0, 0.4549], ["N", 0.1667, 0.1667, 0.4549], ["N", 0.3333, 0.5, 0.4549], ["N", 0.5, 0.8333, 0.4549], ["N", 0.5, 0.3333, 0.4549], ["N", 0.6667, 0.6667, 0.4549], ["N", 0.8333, 1.0, 0.4549], ["N", 0.6667, 0.1667, 0.4549], ["N", 0.8333, 0.5, 0.4549], ["N", 0.0, 0.8333, 0.4549], ["N", 1.0, 0.3333, 0.4549], ["Ga", 0.1667, 0.6667, 0.4148], ["Ga", 0.3333, 1.0, 0.4148], ["Ga", 0.1667, 0.1667, 0.4148], ["Ga", 0.3333, 0.5, 0.4148], ["Ga", 0.5, 0.8333, 0.4148], ["Ga", 0.5, 0.3333, 0.4148], ["Ga", 0.6667, 0.6667, 0.4148], ["Ga", 0.8333, 1.0, 0.4148], ["Ga", 0.6667, 0.1667, 0.4148], ["Ga", 0.8333, 0.5, 0.4148], ["Ga", 0.0, 0.8333, 0.4148], ["Ga", 1.0, 0.3333, 0.4148], ["N", 0.0, 0.5, 0.4017], ["N", 0.1667, 0.8333, 0.4017], ["N", 0.0, 0.0, 0.4017], ["N", 0.1667, 0.3333, 0.4017], ["N", 0.3333, 0.6667, 0.4017], ["N", 0.3333, 0.1667, 0.4017], ["N", 0.5, 0.5, 0.4017], ["N", 0.6667, 0.8333, 0.4017], ["N", 0.5, 0.0, 0.4017], ["N", 0.6667, 0.3333, 0.4017], ["N", 0.8333, 0.6667, 0.4017], ["N", 0.8333, 0.1667, 0.4017], ["Ga", 0.0, 0.5, 0.3617], ["Ga", 0.1667, 0.8333, 0.3617], ["Ga", 0.0, 0.0, 0.3617], ["Ga", 0.1667, 0.3333, 0.3617], ["Ga", 0.3333, 0.6667, 0.3617], ["Ga", 0.3333, 0.1667, 0.3617], ["Ga", 0.5, 0.5, 0.3617], ["Ga", 0.6667, 0.8333, 0.3617], ["Ga", 0.5, 0.0, 0.3617], ["Ga", 0.6667, 0.3333, 0.3617], ["Ga", 0.8333, 0.6667, 0.3617], ["Ga", 0.8333, 0.1667, 0.3617], ["N", 0.1667, 0.6667, 0.3486], ["N", 0.3333, 1.0, 0.3486], ["N", 0.1667, 0.1667, 0.3486], ["N", 0.3333, 0.5, 0.3486], ["N", 0.5, 0.8333, 0.3486], ["N", 0.5, 0.3333, 0.3486], ["N", 0.6667, 0.6667, 0.3486], ["N", 0.8333, 1.0, 0.3486], ["N", 0.6667, 0.1667, 0.3486], ["N", 0.8333, 0.5, 0.3486], ["N", 0.0, 0.8333, 0.3486], ["N", 1.0, 0.3333, 0.3486], ["H", 0.3333, 1.0, 0.3277], ["H", 0.1667, 0.1667, 0.3277], ["H", 0.3333, 0.5, 0.3277], ["H", 0.5, 0.8333, 0.3277], ["H", 0.6667, 0.6667, 0.3277], ["H", 0.6667, 0.1667, 0.3277], ["H", 0.8333, 0.5, 0.3277], ["H", 0.0, 0.8333, 0.3277], ["H", 1.0, 0.3333, 0.3277], ["Ga", 0.0009, 0.4976, 0.0005], ["Ga", 0.1811, 0.8386, 0.9985], ["Ga", 0.9995, 0.0033, 0.9965], ["Ga", 0.1464, 0.3132, 0.0016], ["Ga", 0.3296, 0.6586, 0.0023], ["Ga", 0.3359, 0.1693, 0.0005], ["Ga", 0.4988, 0.4984, 0.0012], ["Ga", 0.6695, 0.8291, 0.0], ["Ga", 0.5216, 0.01, 0.0003], ["Ga", 0.6659, 0.3322, 0.0002], ["Ga", 0.8373, 0.6654, 0.0], ["Ga", 0.842, 0.1621, 0.9972], ["N", 0.167, 0.6678, 0.0133], ["N", 0.3475, 0.0065, 0.0121], ["N", 0.167, 0.158, 0.0139], ["N", 0.3241, 0.4882, 0.0127], ["N", 0.501, 0.8301, 0.0115], ["N", 0.5005, 0.3336, 0.0144], ["N", 0.6681, 0.6656, 0.0134], ["N", 0.8321, 0.9929, 0.0127], ["N", 0.6791, 0.1746, 0.014], ["N", 0.8343, 0.499, 0.0125], ["N", 0.0091, 0.8366, 0.0109], ["N", 0.9947, 0.3331, 0.0151], ["Ga", 0.1657, 0.6669, 0.0532], ["Ga", 0.3353, 0.0012, 0.0526], ["Ga", 0.1663, 0.1646, 0.0533], ["Ga", 0.3317, 0.4972, 0.0531], ["Ga", 0.5008, 0.8336, 0.0529], ["Ga", 0.5001, 0.3329, 0.0535], ["Ga", 0.6673, 0.6669, 0.0532], ["Ga", 0.8343, 0.0002, 0.0525], ["Ga", 0.6693, 0.1685, 0.0532], ["Ga", 0.8333, 0.4995, 0.0527], ["Ga", 0.0019, 0.8349, 0.0517], ["Ga", 0.9985, 0.3329, 0.0538], ["N", 0.0, 0.5, 0.0663], ["N", 0.1667, 0.8333, 0.0663], ["N", 0.0, 0.0, 0.0663], ["N", 0.1667, 0.3333, 0.0663], ["N", 0.3333, 0.6667, 0.0663], ["N", 0.3333, 0.1667, 0.0663], ["N", 0.5, 0.5, 0.0663], ["N", 0.6667, 0.8333, 0.0663], ["N", 0.5, 0.0, 0.0663], ["N", 0.6667, 0.3333, 0.0663], ["N", 0.8333, 0.6667, 0.0663], ["N", 0.8333, 0.1667, 0.0663], ["Ga", 0.0, 0.5, 0.1063], ["Ga", 0.1667, 0.8333, 0.1063], ["Ga", 0.0, 0.0, 0.1063], ["Ga", 0.1667, 0.3333, 0.1063], ["Ga", 0.3333, 0.6667, 0.1063], ["Ga", 0.3333, 0.1667, 0.1063], ["Ga", 0.5, 0.5, 0.1063], ["Ga", 0.6667, 0.8333, 0.1063], ["Ga", 0.5, 0.0, 0.1063], ["Ga", 0.6667, 0.3333, 0.1063], ["Ga", 0.8333, 0.6667, 0.1063], ["Ga", 0.8333, 0.1667, 0.1063], ["N", 0.1667, 0.6667, 0.1194], ["N", 0.3333, 1.0, 0.1194], ["N", 0.1667, 0.1667, 0.1194], ["N", 0.3333, 0.5, 0.1194], ["N", 0.5, 0.8333, 0.1194], ["N", 0.5, 0.3333, 0.1194], ["N", 0.6667, 0.6667, 0.1194], ["N", 0.8333, 1.0, 0.1194], ["N", 0.6667, 0.1667, 0.1194], ["N", 0.8333, 0.5, 0.1194], ["N", 0.0, 0.8333, 0.1194], ["N", 1.0, 0.3333, 0.1194], ["Ga", 0.1667, 0.6667, 0.1595], ["Ga", 0.3333, 1.0, 0.1595], ["Ga", 0.1667, 0.1667, 0.1595], ["Ga", 0.3333, 0.5, 0.1595], ["Ga", 0.5, 0.8333, 0.1595], ["Ga", 0.5, 0.3333, 0.1595], ["Ga", 0.6667, 0.6667, 0.1595], ["Ga", 0.8333, 1.0, 0.1595], ["Ga", 0.6667, 0.1667, 0.1595], ["Ga", 0.8333, 0.5, 0.1595], ["Ga", 0.0, 0.8333, 0.1595], ["Ga", 1.0, 0.3333, 0.1595], ["N", 0.0, 0.5, 0.1726], ["N", 0.1667, 0.8333, 0.1726], ["N", 0.0, 0.0, 0.1726], ["N", 0.1667, 0.3333, 0.1726], ["N", 0.3333, 0.6667, 0.1726], ["N", 0.3333, 0.1667, 0.1726], ["N", 0.5, 0.5, 0.1726], ["N", 0.6667, 0.8333, 0.1726], ["N", 0.5, 0.0, 0.1726], ["N", 0.6667, 0.3333, 0.1726], ["N", 0.8333, 0.6667, 0.1726], ["N", 0.8333, 0.1667, 0.1726], ["Ga", 0.0, 0.5, 0.2126], ["Ga", 0.1667, 0.8333, 0.2126], ["Ga", 0.0, 0.0, 0.2126], ["Ga", 0.1667, 0.3333, 0.2126], ["Ga", 0.3333, 0.6667, 0.2126], ["Ga", 0.3333, 0.1667, 0.2126], ["Ga", 0.5, 0.5, 0.2126], ["Ga", 0.6667, 0.8333, 0.2126], ["Ga", 0.5, 0.0, 0.2126], ["Ga", 0.6667, 0.3333, 0.2126], ["Ga", 0.8333, 0.6667, 0.2126], ["Ga", 0.8333, 0.1667, 0.2126], ["N", 0.1667, 0.6667, 0.2257], ["N", 0.3333, 1.0, 0.2257], ["N", 0.1667, 0.1667, 0.2257], ["N", 0.3333, 0.5, 0.2257], ["N", 0.5, 0.8333, 0.2257], ["N", 0.5, 0.3333, 0.2257], ["N", 0.6667, 0.6667, 0.2257], ["N", 0.8333, 1.0, 0.2257], ["N", 0.6667, 0.1667, 0.2257], ["N", 0.8333, 0.5, 0.2257], ["N", 0.0, 0.8333, 0.2257], ["N", 1.0, 0.3333, 0.2257], ["H", 0.3333, 1.0, 0.2466], ["H", 0.1667, 0.1667, 0.2466], ["H", 0.3333, 0.5, 0.2466], ["H", 0.5, 0.8333, 0.2466], ["H", 0.6667, 0.6667, 0.2466], ["H", 0.6667, 0.1667, 0.2466], ["H", 0.8333, 0.5, 0.2466], ["H", 0.0, 0.8333, 0.2466], ["H", 1.0, 0.3333, 0.2466], ["O", 0.6279, 0.2722, 0.6133], ["O", 0.5946, 0.0535, 0.7764], ["O", 0.5702, 0.7764, 0.7607], ["O", 0.7072, 0.9173, 0.8057], ["O", 0.4481, 0.0032, 0.8272], ["O", 0.335, 0.0677, 0.9062], ["Ge", 0.9013, 0.7112, 0.8871], ["Ge", 0.156, 0.509, 0.9439], ["O", 0.3961, 0.1092, 0.7719], ["O", 0.2555, 0.2482, 0.656], ["O", 0.8514, 0.9745, 0.8586], ["O", 0.3686, 0.2665, 0.8666], ["Ge", 0.1739, 0.6152, 0.8263], ["Ge", 0.8386, 0.7944, 0.9452], ["O", 0.5827, 0.194, 0.7255], ["O", 0.986, 0.9504, 0.9569], ["O", 0.0211, 0.9055, 0.7329], ["Ge", 0.1318, 0.2429, 0.6787], ["O", 0.912, 0.1825, 0.8178], ["O", 0.0482, 0.3223, 0.6617], ["O", 0.7562, 0.6761, 0.7465], ["O", 0.4592, 0.5176, 0.6067], ["O", 0.0647, 0.0312, 0.6121], ["O", 0.8661, 0.2229, 0.8742], ["O", 0.5515, 0.7181, 0.652], ["O", 0.3551, 0.708, 0.8345], ["O", 0.9086, 0.7604, 0.8533], ["O", 0.6712, 0.0511, 0.9698], ["O", 0.247, 0.0151, 0.7022], ["O", 0.485, 0.878, 0.9289], ["Ge", 0.3756, 0.4483, 0.7161], ["Ge", 0.9353, 0.3077, 0.8424], ["Ge", 0.4355, 0.8744, 0.8498], ["Ge", 0.1651, 0.678, 0.7672], ["O", 0.9092, 0.7826, 0.6881], ["Ge", 0.0304, 0.3375, 0.6263], ["O", 0.3585, 0.7287, 0.6154], ["O", 0.0114, 0.1862, 0.9746], ["Ge", 0.7658, 0.0409, 0.8784], ["O", 0.1901, 0.3161, 0.7122], ["O", 0.3222, 0.2072, 0.9628], ["Ge", 0.1918, 0.9996, 0.6271], ["O", 0.1685, 0.9822, 0.8592], ["Ge", 0.7293, 0.4073, 0.8594], ["O", 0.0529, 0.4984, 0.6137], ["O", 0.1078, 0.8964, 0.656], ["Ge", 0.5724, 0.1883, 0.7599], ["O", 0.1009, 0.4599, 0.846], ["Ge", 0.3413, 0.7207, 0.7115], ["O", 0.6041, 0.5748, 0.7948], ["O", 0.3859, 0.5938, 0.7005], ["Tb", 0.4435, 0.0248, 0.6956], ["Ge", 0.8926, 0.6155, 0.6868], ["O", 0.827, 0.3766, 0.8353], ["Ge", 0.4595, 0.2336, 0.8918], ["O", 0.2058, 0.6293, 0.7363], ["Ge", 0.3627, 0.9785, 0.7955], ["O", 0.0685, 0.7998, 0.9035], ["O", 0.318, 0.8411, 0.877], ["Ge", 0.35, 0.3512, 0.6269], ["O", 0.8109, 0.7636, 0.9099], ["O", 0.9773, 0.5765, 0.6625], ["O", 0.6483, 0.8143, 0.6085], ["O", 0.9612, 0.9248, 0.8108], ["Ge", 0.9318, 0.7281, 0.7425], ["O", 0.7724, 0.0195, 0.9142], ["O", 0.3164, 0.8201, 0.781], ["Ge", 0.655, 0.9489, 0.9413], ["Ge", 0.0538, 0.8599, 0.8307], ["O", 0.8833, 0.1981, 0.6123], ["Ge", 0.5769, 0.4105, 0.8039], ["O", 0.5549, 0.0007, 0.6073], ["O", 0.5116, 0.4986, 0.9641], ["O", 0.21, 0.9914, 0.8074], ["O", 0.8289, 0.6558, 0.9626], ["O", 0.3584, 0.0257, 0.6393], ["Ge", 0.2329, 0.1687, 0.8024], ["O", 0.4494, 0.4888, 0.7485], ["O", 0.4935, 0.3569, 0.9168], ["Ge", 0.6129, 0.6437, 0.6275], ["O", 0.8215, 0.5283, 0.8859], ["Ge", 0.4953, 0.3444, 0.9522], ["O", 0.9457, 0.6098, 0.7206], ["O", 0.3172, 0.6432, 0.9641], ["O", 0.4673, 0.8827, 0.7222], ["O", 0.6125, 0.2948, 0.964], ["O", 0.8286, 0.0438, 0.7531], ["Ge", 0.5439, 0.1203, 0.6339], ["Ge", 0.3186, 0.7811, 0.9432], ["Tb", 0.0292, 0.1023, 0.74], ["O", 0.1591, 0.8419, 0.6089], ["O", 0.0254, 0.0711, 0.6903], ["O", 0.2878, 0.7677, 0.6812], ["O", 0.4017, 0.2931, 0.8103], ["Ge", 0.5305, 0.8477, 0.6308], ["O", 0.7564, 0.6376, 0.6139], ["Ge", 0.0767, 0.9334, 0.6911], ["O", 0.1852, 0.381, 0.9336], ["Tb", 0.1271, 0.1685, 0.9377], ["O", 0.1898, 0.3502, 0.6113], ["O", 0.7122, 0.5177, 0.6857], ["Tb", 0.1693, 0.7154, 0.644], ["Ge", 0.8652, 0.0035, 0.823], ["O", 0.1419, 0.1815, 0.8322], ["O", 0.3409, 0.2081, 0.6091], ["O", 0.6399, 0.4578, 0.8376], ["Ge", 0.5627, 0.3754, 0.6752], ["O", 0.5931, 0.9428, 0.8671], ["O", 0.5634, 0.9877, 0.6554], ["Ge", 0.2234, 0.9161, 0.8874], ["O", 0.6515, 0.3452, 0.7801], ["O", 0.6965, 0.8264, 0.958], ["Ge", 0.6771, 0.9525, 0.7714], ["O", 0.0994, 0.1403, 0.8941], ["O", 0.1991, 0.6505, 0.921], ["Ge", 0.5997, 0.636, 0.7624], ["O", 0.2626, 0.8724, 0.963], ["O", 0.6116, 0.2514, 0.8775], ["O", 0.0127, 0.474, 0.9634], ["O", 0.1353, 0.5522, 0.7926], ["O", 0.5159, 0.4464, 0.6466], ["O", 0.1169, 0.7396, 0.8305], ["O", 0.5669, 0.2235, 0.6669], ["Ge", 0.1885, 0.1595, 0.8648], ["O", 0.0273, 0.7148, 0.7704], ["O", 0.1595, 0.1873, 0.7738], ["O", 0.4396, 0.3497, 0.7002]]}, "structure_after_r2scan": {"lattice_angstrom": [[9.567, 5.524, 0.0], [-9.567, 5.524, 0.0], [0.0, 0.0, 48.854]], "sites_fractional": [["Ga", 0.0034, 0.5012, 0.5761], ["Ga", 0.1638, 0.8347, 0.5723], ["Ga", 0.0061, 0.0029, 0.576], ["Ga", 0.1699, 0.337, 0.5719], ["Ga", 0.3362, 0.6756, 0.5774], ["Ga", 0.3356, 0.1745, 0.5719], ["Ga", 0.4966, 0.5034, 0.57], ["Ga", 0.6664, 0.8369, 0.5716], ["Ga", 0.5032, 0.0014, 0.572], ["Ga", 0.6609, 0.3235, 0.5782], ["Ga", 0.821, 0.664, 0.5778], ["Ga", 0.837, 0.1697, 0.5752], ["N", 0.1674, 0.6679, 0.5621], ["N", 0.335, 0.0051, 0.561], ["N", 0.167, 0.1698, 0.5598], ["N", 0.3302, 0.5077, 0.5602], ["N", 0.4977, 0.833, 0.5598], ["N", 0.5056, 0.3386, 0.5609], ["N", 0.6654, 0.6689, 0.5599], ["N", 0.8385, 0.0035, 0.5622], ["N", 0.6719, 0.1691, 0.5608], ["N", 0.8307, 0.4981, 0.5654], ["N", 0.991, 0.8289, 0.562], ["N", 0.002, 0.3367, 0.561], ["Ga", 0.1672, 0.666, 0.5218], ["Ga", 0.3337, 0.0006, 0.5209], ["Ga", 0.1659, 0.1665, 0.5205], ["Ga", 0.3322, 0.5018, 0.5206], ["Ga", 0.4986, 0.8322, 0.5206], ["Ga", 0.5019, 0.3337, 0.521], ["Ga", 0.6679, 0.6674, 0.5206], ["Ga", 0.8351, 0.0015, 0.5218], ["Ga", 0.6683, 0.168, 0.5213], ["Ga", 0.8326, 0.4997, 0.5232], ["Ga", 0.9973, 0.8323, 0.5219], ["Ga", 0.9998, 0.3339, 0.5212], ["N", 0.0, 0.5, 0.508], ["N", 0.1667, 0.8333, 0.508], ["N", 0.0, 0.0, 0.508], ["N", 0.1667, 0.3333, 0.508], ["N", 0.3333, 0.6667, 0.508], ["N", 0.3333, 0.1667, 0.508], ["N", 0.5, 0.5, 0.508], ["N", 0.6667, 0.8333, 0.508], ["N", 0.5, 0.0, 0.508], ["N", 0.6667, 0.3333, 0.508], ["N", 0.8333, 0.6667, 0.508], ["N", 0.8333, 0.1667, 0.508], ["Ga", 0.0, 0.5, 0.468], ["Ga", 0.1667, 0.8333, 0.468], ["Ga", 0.0, 0.0, 0.468], ["Ga", 0.1667, 0.3333, 0.468], ["Ga", 0.3333, 0.6667, 0.468], ["Ga", 0.3333, 0.1667, 0.468], ["Ga", 0.5, 0.5, 0.468], ["Ga", 0.6667, 0.8333, 0.468], ["Ga", 0.5, 0.0, 0.468], ["Ga", 0.6667, 0.3333, 0.468], ["Ga", 0.8333, 0.6667, 0.468], ["Ga", 0.8333, 0.1667, 0.468], ["N", 0.1667, 0.6667, 0.4549], ["N", 0.3333, 1.0, 0.4549], ["N", 0.1667, 0.1667, 0.4549], ["N", 0.3333, 0.5, 0.4549], ["N", 0.5, 0.8333, 0.4549], ["N", 0.5, 0.3333, 0.4549], ["N", 0.6667, 0.6667, 0.4549], ["N", 0.8333, 1.0, 0.4549], ["N", 0.6667, 0.1667, 0.4549], ["N", 0.8333, 0.5, 0.4549], ["N", 0.0, 0.8333, 0.4549], ["N", 1.0, 0.3333, 0.4549], ["Ga", 0.1667, 0.6667, 0.4148], ["Ga", 0.3333, 1.0, 0.4148], ["Ga", 0.1667, 0.1667, 0.4148], ["Ga", 0.3333, 0.5, 0.4148], ["Ga", 0.5, 0.8333, 0.4148], ["Ga", 0.5, 0.3333, 0.4148], ["Ga", 0.6667, 0.6667, 0.4148], ["Ga", 0.8333, 1.0, 0.4148], ["Ga", 0.6667, 0.1667, 0.4148], ["Ga", 0.8333, 0.5, 0.4148], ["Ga", 0.0, 0.8333, 0.4148], ["Ga", 1.0, 0.3333, 0.4148], ["N", 0.0, 0.5, 0.4017], ["N", 0.1667, 0.8333, 0.4017], ["N", 0.0, 0.0, 0.4017], ["N", 0.1667, 0.3333, 0.4017], ["N", 0.3333, 0.6667, 0.4017], ["N", 0.3333, 0.1667, 0.4017], ["N", 0.5, 0.5, 0.4017], ["N", 0.6667, 0.8333, 0.4017], ["N", 0.5, 0.0, 0.4017], ["N", 0.6667, 0.3333, 0.4017], ["N", 0.8333, 0.6667, 0.4017], ["N", 0.8333, 0.1667, 0.4017], ["Ga", 0.0, 0.5, 0.3617], ["Ga", 0.1667, 0.8333, 0.3617], ["Ga", 0.0, 0.0, 0.3617], ["Ga", 0.1667, 0.3333, 0.3617], ["Ga", 0.3333, 0.6667, 0.3617], ["Ga", 0.3333, 0.1667, 0.3617], ["Ga", 0.5, 0.5, 0.3617], ["Ga", 0.6667, 0.8333, 0.3617], ["Ga", 0.5, 0.0, 0.3617], ["Ga", 0.6667, 0.3333, 0.3617], ["Ga", 0.8333, 0.6667, 0.3617], ["Ga", 0.8333, 0.1667, 0.3617], ["N", 0.1667, 0.6667, 0.3486], ["N", 0.3333, 1.0, 0.3486], ["N", 0.1667, 0.1667, 0.3486], ["N", 0.3333, 0.5, 0.3486], ["N", 0.5, 0.8333, 0.3486], ["N", 0.5, 0.3333, 0.3486], ["N", 0.6667, 0.6667, 0.3486], ["N", 0.8333, 1.0, 0.3486], ["N", 0.6667, 0.1667, 0.3486], ["N", 0.8333, 0.5, 0.3486], ["N", 0.0, 0.8333, 0.3486], ["N", 1.0, 0.3333, 0.3486], ["H", 0.3333, 1.0, 0.3277], ["H", 0.1667, 0.1667, 0.3277], ["H", 0.3333, 0.5, 0.3277], ["H", 0.5, 0.8333, 0.3277], ["H", 0.6667, 0.6667, 0.3277], ["H", 0.6667, 0.1667, 0.3277], ["H", 0.8333, 0.5, 0.3277], ["H", 0.0, 0.8333, 0.3277], ["H", 1.0, 0.3333, 0.3277], ["Ga", 0.9986, 0.4958, 0.0006], ["Ga", 0.1775, 0.8367, 0.9986], ["Ga", 0.9965, 0.0032, 0.9964], ["Ga", 0.1467, 0.3123, 0.0016], ["Ga", 0.3268, 0.6569, 0.0022], ["Ga", 0.3336, 0.1673, 0.0011], ["Ga", 0.4979, 0.4978, 0.0012], ["Ga", 0.6662, 0.8277, 0.0002], ["Ga", 0.5199, 0.0084, 0.0001], ["Ga", 0.6641, 0.3311, 0.9998], ["Ga", 0.8356, 0.6647, 0.0001], ["Ga", 0.8419, 0.1626, 0.9978], ["N", 0.1647, 0.6663, 0.0133], ["N", 0.3458, 0.0041, 0.0119], ["N", 0.1649, 0.1563, 0.0143], ["N", 0.3235, 0.4878, 0.0127], ["N", 0.4983, 0.8281, 0.0117], ["N", 0.4995, 0.3325, 0.0144], ["N", 0.6667, 0.6649, 0.0134], ["N", 0.8295, 0.9921, 0.0127], ["N", 0.6782, 0.1738, 0.0137], ["N", 0.8324, 0.4979, 0.0125], ["N", 0.0068, 0.8363, 0.0109], ["N", 0.995, 0.3323, 0.0152], ["Ga", 0.1653, 0.6667, 0.0532], ["Ga", 0.3352, 0.0008, 0.0526], ["Ga", 0.166, 0.1646, 0.0535], ["Ga", 0.3315, 0.4972, 0.053], ["Ga", 0.5003, 0.8332, 0.0529], ["Ga", 0.5001, 0.333, 0.0535], ["Ga", 0.6671, 0.6668, 0.0532], ["Ga", 0.8339, 0.9998, 0.0527], ["Ga", 0.6693, 0.1687, 0.0531], ["Ga", 0.8329, 0.4993, 0.0527], ["Ga", 0.0016, 0.835, 0.0517], ["Ga", 0.9986, 0.333, 0.0539], ["N", 0.0, 0.5, 0.0663], ["N", 0.1667, 0.8333, 0.0663], ["N", 0.0, 0.0, 0.0663], ["N", 0.1667, 0.3333, 0.0663], ["N", 0.3333, 0.6667, 0.0663], ["N", 0.3333, 0.1667, 0.0663], ["N", 0.5, 0.5, 0.0663], ["N", 0.6667, 0.8333, 0.0663], ["N", 0.5, 0.0, 0.0663], ["N", 0.6667, 0.3333, 0.0663], ["N", 0.8333, 0.6667, 0.0663], ["N", 0.8333, 0.1667, 0.0663], ["Ga", 0.0, 0.5, 0.1063], ["Ga", 0.1667, 0.8333, 0.1063], ["Ga", 0.0, 0.0, 0.1063], ["Ga", 0.1667, 0.3333, 0.1063], ["Ga", 0.3333, 0.6667, 0.1063], ["Ga", 0.3333, 0.1667, 0.1063], ["Ga", 0.5, 0.5, 0.1063], ["Ga", 0.6667, 0.8333, 0.1063], ["Ga", 0.5, 0.0, 0.1063], ["Ga", 0.6667, 0.3333, 0.1063], ["Ga", 0.8333, 0.6667, 0.1063], ["Ga", 0.8333, 0.1667, 0.1063], ["N", 0.1667, 0.6667, 0.1194], ["N", 0.3333, 1.0, 0.1194], ["N", 0.1667, 0.1667, 0.1194], ["N", 0.3333, 0.5, 0.1194], ["N", 0.5, 0.8333, 0.1194], ["N", 0.5, 0.3333, 0.1194], ["N", 0.6667, 0.6667, 0.1194], ["N", 0.8333, 1.0, 0.1194], ["N", 0.6667, 0.1667, 0.1194], ["N", 0.8333, 0.5, 0.1194], ["N", 0.0, 0.8333, 0.1194], ["N", 1.0, 0.3333, 0.1194], ["Ga", 0.1667, 0.6667, 0.1595], ["Ga", 0.3333, 1.0, 0.1595], ["Ga", 0.1667, 0.1667, 0.1595], ["Ga", 0.3333, 0.5, 0.1595], ["Ga", 0.5, 0.8333, 0.1595], ["Ga", 0.5, 0.3333, 0.1595], ["Ga", 0.6667, 0.6667, 0.1595], ["Ga", 0.8333, 1.0, 0.1595], ["Ga", 0.6667, 0.1667, 0.1595], ["Ga", 0.8333, 0.5, 0.1595], ["Ga", 0.0, 0.8333, 0.1595], ["Ga", 1.0, 0.3333, 0.1595], ["N", 0.0, 0.5, 0.1726], ["N", 0.1667, 0.8333, 0.1726], ["N", 0.0, 0.0, 0.1726], ["N", 0.1667, 0.3333, 0.1726], ["N", 0.3333, 0.6667, 0.1726], ["N", 0.3333, 0.1667, 0.1726], ["N", 0.5, 0.5, 0.1726], ["N", 0.6667, 0.8333, 0.1726], ["N", 0.5, 0.0, 0.1726], ["N", 0.6667, 0.3333, 0.1726], ["N", 0.8333, 0.6667, 0.1726], ["N", 0.8333, 0.1667, 0.1726], ["Ga", 0.0, 0.5, 0.2126], ["Ga", 0.1667, 0.8333, 0.2126], ["Ga", 0.0, 0.0, 0.2126], ["Ga", 0.1667, 0.3333, 0.2126], ["Ga", 0.3333, 0.6667, 0.2126], ["Ga", 0.3333, 0.1667, 0.2126], ["Ga", 0.5, 0.5, 0.2126], ["Ga", 0.6667, 0.8333, 0.2126], ["Ga", 0.5, 0.0, 0.2126], ["Ga", 0.6667, 0.3333, 0.2126], ["Ga", 0.8333, 0.6667, 0.2126], ["Ga", 0.8333, 0.1667, 0.2126], ["N", 0.1667, 0.6667, 0.2257], ["N", 0.3333, 1.0, 0.2257], ["N", 0.1667, 0.1667, 0.2257], ["N", 0.3333, 0.5, 0.2257], ["N", 0.5, 0.8333, 0.2257], ["N", 0.5, 0.3333, 0.2257], ["N", 0.6667, 0.6667, 0.2257], ["N", 0.8333, 1.0, 0.2257], ["N", 0.6667, 0.1667, 0.2257], ["N", 0.8333, 0.5, 0.2257], ["N", 0.0, 0.8333, 0.2257], ["N", 1.0, 0.3333, 0.2257], ["H", 0.3333, 1.0, 0.2466], ["H", 0.1667, 0.1667, 0.2466], ["H", 0.3333, 0.5, 0.2466], ["H", 0.5, 0.8333, 0.2466], ["H", 0.6667, 0.6667, 0.2466], ["H", 0.6667, 0.1667, 0.2466], ["H", 0.8333, 0.5, 0.2466], ["H", 0.0, 0.8333, 0.2466], ["H", 1.0, 0.3333, 0.2466], ["O", 0.6186, 0.2656, 0.6142], ["O", 0.5594, 0.0339, 0.7779], ["O", 0.5419, 0.7572, 0.7614], ["O", 0.6756, 0.8997, 0.8064], ["O", 0.4184, 0.9856, 0.8289], ["O", 0.2939, 0.0544, 0.9075], ["Ge", 0.87, 0.69, 0.8875], ["Ge", 0.1448, 0.4997, 0.9436], ["O", 0.3628, 0.0897, 0.7734], ["O", 0.2418, 0.2379, 0.6556], ["O", 0.8269, 0.958, 0.8587], ["O", 0.3356, 0.2486, 0.867], ["Ge", 0.1441, 0.5976, 0.8276], ["Ge", 0.8252, 0.7878, 0.9452], ["O", 0.5512, 0.1774, 0.7269], ["O", 0.9724, 0.9451, 0.9564], ["O", 0.9833, 0.8948, 0.7346], ["Ge", 0.1199, 0.2364, 0.6784], ["O", 0.8804, 0.1643, 0.818], ["O", 0.0424, 0.3222, 0.6615], ["O", 0.7304, 0.6515, 0.7489], ["O", 0.457, 0.512, 0.6072], ["O", 0.0549, 0.024, 0.6122], ["O", 0.8349, 0.2044, 0.8743], ["O", 0.5433, 0.7126, 0.6524], ["O", 0.3226, 0.6885, 0.8376], ["O", 0.8765, 0.7369, 0.8535], ["O", 0.6576, 0.0431, 0.9695], ["O", 0.2162, 0.9947, 0.7042], ["O", 0.4699, 0.8685, 0.9287], ["Ge", 0.3562, 0.4367, 0.7167], ["Ge", 0.9038, 0.2891, 0.8426], ["Ge", 0.4074, 0.8577, 0.8516], ["Ge", 0.1394, 0.6622, 0.7684], ["O", 0.8845, 0.7747, 0.6872], ["Ge", 0.0246, 0.3333, 0.626], ["O", 0.3485, 0.7192, 0.6158], ["O", 0.0114, 0.1839, 0.9747], ["Ge", 0.7404, 0.0224, 0.8785], ["O", 0.1712, 0.3078, 0.7121], ["O", 0.3176, 0.2018, 0.9636], ["Ge", 0.1835, 0.9962, 0.6277], ["O", 0.1321, 0.9634, 0.8602], ["Ge", 0.6964, 0.3858, 0.8604], ["O", 0.0443, 0.4942, 0.614], ["O", 0.0921, 0.8882, 0.6558], ["Ge", 0.5392, 0.17, 0.7613], ["O", 0.0686, 0.4411, 0.8469], ["Ge", 0.3184, 0.7076, 0.713], ["O", 0.5726, 0.5574, 0.7966], ["O", 0.3695, 0.5855, 0.7019], ["Tb", 0.4172, 0.011, 0.6959], ["Ge", 0.8727, 0.609, 0.6878], ["O", 0.7949, 0.3582, 0.836], ["Ge", 0.426, 0.2159, 0.8922], ["O", 0.1841, 0.6127, 0.738], ["Ge", 0.3341, 0.9599, 0.7971], ["O", 0.0376, 0.7755, 0.9038], ["O", 0.3005, 0.8405, 0.8797], ["Ge", 0.3444, 0.3458, 0.6275], ["O", 0.7855, 0.7488, 0.9104], ["O", 0.9541, 0.5688, 0.6629], ["O", 0.6387, 0.8111, 0.6089], ["O", 0.9281, 0.9022, 0.8111], ["Ge", 0.9092, 0.7205, 0.7443], ["O", 0.754, 0.0049, 0.9142], ["O", 0.2896, 0.8002, 0.7834], ["Ge", 0.6386, 0.9381, 0.9415], ["Ge", 0.0224, 0.8401, 0.8312], ["O", 0.8777, 0.1934, 0.6123], ["Ge", 0.5431, 0.3916, 0.8053], ["O", 0.5364, 0.9933, 0.6084], ["O", 0.5047, 0.4946, 0.964], ["O", 0.1796, 0.9715, 0.8086], ["O", 0.8215, 0.6525, 0.9628], ["O", 0.3474, 0.0277, 0.6425], ["Ge", 0.2013, 0.1475, 0.8024], ["O", 0.4259, 0.4712, 0.7494], ["O", 0.4635, 0.3408, 0.917], ["Ge", 0.608, 0.643, 0.6276], ["O", 0.787, 0.5067, 0.8869], ["Ge", 0.4878, 0.3398, 0.9522], ["O", 0.9348, 0.6138, 0.7212], ["O", 0.3053, 0.6368, 0.964], ["O", 0.4401, 0.8709, 0.7241], ["O", 0.6106, 0.2967, 0.9634], ["O", 0.7942, 0.0293, 0.754], ["Ge", 0.532, 0.1149, 0.6352], ["Ge", 0.3036, 0.7722, 0.9429], ["Tb", 0.996, 0.0924, 0.7396], ["O", 0.1621, 0.8438, 0.6092], ["O", 0.0074, 0.0639, 0.6892], ["O", 0.2655, 0.7541, 0.6825], ["O", 0.367, 0.2766, 0.8109], ["Ge", 0.5184, 0.8411, 0.6313], ["O", 0.7532, 0.6388, 0.6144], ["Ge", 0.0527, 0.9233, 0.69], ["O", 0.1789, 0.3752, 0.9333], ["Tb", 0.1243, 0.1617, 0.9371], ["O", 0.1856, 0.3485, 0.6115], ["O", 0.6932, 0.5029, 0.6904], ["Tb", 0.151, 0.7037, 0.6445], ["Ge", 0.836, 0.9854, 0.823], ["O", 0.1082, 0.1601, 0.8319], ["O", 0.3325, 0.2017, 0.6093], ["O", 0.6044, 0.4354, 0.8391], ["Ge", 0.5481, 0.3657, 0.6768], ["O", 0.5673, 0.9208, 0.8678], ["O", 0.5471, 0.9769, 0.6564], ["Ge", 0.1901, 0.9003, 0.8882], ["O", 0.6177, 0.325, 0.7819], ["O", 0.6837, 0.8189, 0.9586], ["Ge", 0.6432, 0.934, 0.7722], ["O", 0.068, 0.1301, 0.894], ["O", 0.1847, 0.6406, 0.9209], ["Ge", 0.5743, 0.6188, 0.7638], ["O", 0.2466, 0.863, 0.9624], ["O", 0.5778, 0.2297, 0.8785], ["O", 0.0029, 0.4648, 0.9637], ["O", 0.1037, 0.5351, 0.7939], ["O", 0.5067, 0.4383, 0.6478], ["O", 0.0918, 0.7247, 0.8328], ["O", 0.5593, 0.2173, 0.6685], ["Ge", 0.1549, 0.1427, 0.8648], ["O", 0.0065, 0.706, 0.7717], ["O", 0.1257, 0.1654, 0.774], ["O", 0.417, 0.3366, 0.7003]]}, "definitions": "The barrier for holes is the channel's valence edge less the insulator's, and that for electrons is the insulator's conduction edge less the channel's. By our own rule, the glass's valence edge passes over one filled level for every 20 anions, which in oxides usually puts it 0.2 to 0.7 eV under the highest, and with nitrogen can put it further. Its conduction edge passes over up to as many empty levels that are spread over fewer than ten atoms.", "run_times": ["r²SCAN and HSE06 on the channel's crystal in our DFT code (4 atoms): 11 s on 16 vCPUs (Intel Xeon).", "melt, quench and vibrations of the glass with PET-MAD, 6 runs (112 atoms): 1,590 to 2,418 s each on 4 vCPUs (AMD EPYC, Intel Xeon).", "r²SCAN relaxation of the glass in our DFT code, 6 runs (112 atoms): 194 to 438 s each on 16 vCPUs (AMD EPYC, Intel Xeon).", "levels of the glass in our DFT code, once with HSE06 and twice with dielectric-dependent PBE0, 6 runs (112 atoms): 429 to 1,255 s each on 16 vCPUs (AMD EPYC, Intel Xeon).", "melt and quench of the insulator on the channel with PET-MAD, 10 runs (295 atoms): 761 to 1,491 s each on 16 vCPUs (AMD EPYC, Intel Xeon).", "r²SCAN relaxation of the stack in our DFT code, 10 runs (385 atoms): 508 to 1,031 s each on 16 vCPUs (AMD EPYC, Intel Xeon)."]}